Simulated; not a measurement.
{"formula": "Sc5Ag", "space_group": "P4/mmm", "property": "magnetic ground state among collinear orders", "method": {"name": "r²SCAN", "program": "dft", "known_error": "On metals with no moment on V to Ni or in an f shell in our tests, it told rightly whether a magnet has a net moment or is an antiferromagnet in 4 of 7, gave moments to 7 of 18 that have no magnetic order, and made weak magnets' moments several times too large. Its competing phases and elements may have used any of our builds. Put on one zero, their energies agreed within 0.13 meV per atom in nine of ten, but about one magnetic run in fifty ended in another state."}, "notes": ["The moments are spins alone, and a site's is that within a sphere whose radius is about 0.4 of its atom's shortest bond.", "A label such as Sc1 counts that element's sites, in the structure's order.", "r²SCAN can give a metal moments that are too large, or that the real one lacks, and can choose the wrong order."], "caution": "Some of these results are doubtful; see the notes after them.", "structure": {"cell": {"a": 3.427, "c": 11.932}, "sites": [["Sc", "1a", 0, 0, 0], ["Sc", "2g", 0, 0, 0.3566], ["Sc", "2h", 0.5, 0.5, 0.1807], ["Ag", "1d", 0.5, 0.5, 0.5]], "relaxed_in": "r²SCAN", "starting_structure": "a calculated one from the Alexandria database"}, "values": {"magnetic_order": "ferrimagnetic", "kind_of_order_is_decided_in_this_method": false, "net_moment_μB_per_formula_unit": 1.15, "magnetisation_T": 0.096, "site_moments_μB": {"Sc1": -0.65, "Sc2": 0.48, "Sc3": 0.16, "Ag": 0.04}, "spin_polarisation_at_fermi_level_percent": -8, "list_of_orders": [{"order": "the ground state's order (spins opposed in all of the Sc1–Sc3 pairs at 3.24 Å and none of the Sc2–Sc2 pairs at 3.43 Å)", "energy_meV_per_magnetic_atom": 0}, {"order": "spins opposed in none of the Sc1–Sc3 pairs at 3.24 Å and 1/5 of the Sc2–Sc2 pairs at 3.43 Å (0.4 to 0.6 μB on Sc)", "energy_meV_per_magnetic_atom": 56}]}, "ground_state": {"method": "r²SCAN", "program": "dft", "energy_above_hull_meV_per_atom": 50}, "notes_on_the_results": {"notes": ["By their coarse meshes of k-points, the list's energies can be several meV off.", "The polarisation is averaged over about 0.1 eV, and is negative since it favours the minority spin.", "The magnetic order is undecided, since the lowest states are too close to rank with confidence. One of them has opposed spins and no net moment, and the values are for another. Spins are parallel out to 3.43 Å, and opposed in all of the Sc1–Sc2 pairs at 4.26 Å and in none of the Sc2–Sc2 pairs at 4.84 Å. That leaves out the Sc atoms with smaller moments.", "This is the lowest state found from 38 collinear starts. The list's distances and energies, per magnetic atom, are from rougher runs with fewer k-points, on one structure close to the final one. With the two compared states relaxed and with the full k-points, this state lies 7.0 meV per magnetic atom below parallel spins. The atoms that count as magnetic here are 3/5 of the Sc."]}}